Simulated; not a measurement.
{"formula": "Ta2O5", "space_group": "C2/c", "property": "point defect", "of": {"defect": "interstitial Ru"}, "method": {"name": "DD-RSH-CAM supercell at one k-point, with the atoms relaxed from where r²SCAN left them after a search in PBEsol, and corrected for its size, with r²SCAN's changes of energy in a larger supercell of 168 atoms", "program": "VASP 6.6.1, with our DFT code for the band gap and the permittivities, and pydefect 0.10.1 for the correction", "known_error": "Only four levels of V to Ni in semiconductors were checked, which were 0.5 eV from measured ones on average and up to 1.2; those tests had no larger supercell, no relaxation in the hybrid and no 4d or 5d guest. This method failed a later check on impurities of many sorts, though it would have passed without the cases in Ge. It missed 6 of 24 measured levels, and we allowed at most a fifth. With each missed one put at a band edge, it was off by 19% of the gap on average, and a guess of mid-gap by 28%. That leaves out 82 more, which it hadn't settled or hadn't been run for. Of the 17 in hosts other than Ge it missed 3, and was off by 14%, against that guess's 25%."}, "notes": ["Charges from +4 to 0 were calculated, in a supercell of 70 atoms whose images lie 9.7 Å apart. There, at one mean-value k-point, away from Γ, VASP relaxed 32 defect structures with PBEsol, and then, with r²SCAN, the best at each charge that the defect held. A relaxation stops, often at its first step in the second functional, once it is predicted to gain under 4 meV more in the first or 8 meV in the second, and that gain is counted. One that runs out of steps may have up to 50 meV left. The size correction (after Kumagai and Oba) uses a static permittivity of 20 to 47 by axis.", "VASP then relaxed the perfect cell and six of the defect's structures in DD-RSH-CAM, on the same lattice. The perfect cell's atoms moved by up to 0.07 Å, which gained 0.40 eV, and the defect's structures were given the same moves beforehand. The valence-band top is the perfect cell's highest level, moved by r²SCAN's step from its k-point to the true top. The gap of 5.71 eV is DD-RSH-CAM's by our DFT code on r²SCAN's structure, plus the 0.03 eV by which relaxing widened it at the cell's k-point. These values leave out spin–orbit coupling, which narrows the ground state's gap by 0.04 eV. DD-RSH-CAM's share of exact exchange falls from 100% at short range to 20% at long range, which is the inverse of the crystal's electronic permittivity, and is half way between at 0.3 Å. Where a band edge is made of d levels whose shell isn't full, DD-RSH-CAM's gap can be far too wide: by 1 to 3 eV in the monoxides from MnO to NiO (Liu et al., 2020, J. Phys.: Condens. Matter 32, 015502). In our tests it is 0.7 eV too wide in TiO₂, whose shell is empty, and in LiCoO₂, whose cobalt has no moment, it is 6.5 eV where HSE06 gives 4.2.", "No charge more positive than +4 was calculated, though it may reach one, so a level may be missing. Each charge's spin was chosen at a k-point that splits degenerate levels, and in PBEsol unless another came close there, so a higher one may be the true one. Only its likeliest places were calculated, so a lower one may have been missed. Only the nearest neighbours are listed, so longer bonds may be left out.", "The remaining notes are on the crystal's structure and ground state.", "In a wide-gap oxide of Ti, V, Nb, Ta, Mo or W, the gap in r²SCAN is typically 0 to 15% below the measured edge of absorption, by our tests."], "caution": "Some of these results are doubtful; see the notes after them.", "values": {"host_band_gap_eV": 5.71, "stable_charges": [4, 3, 2, 1, 0], "further_charges_may_be_stable": true, "transition_levels": [{"charges": "+4/+3", "above_valence_band_eV": 2.28, "below_conduction_band_eV": 3.43}, {"charges": "+3/+2", "above_valence_band_eV": 2.89, "below_conduction_band_eV": 2.82}, {"charges": "+2/+1", "above_valence_band_eV": 4.79, "below_conduction_band_eV": 0.92}, {"charges": "+1/0", "above_valence_band_eV": 4.85, "below_conduction_band_eV": 0.85}], "capture_of_a_carrier": {"charge_before": 2, "captures": "hole", "zero_phonon_line_eV": 2.89, "relaxation_energy_eV": 1.07, "mean_phonon_energy_meV": 64, "huang_rhys_factor": 16.7, "classical_barrier_to_nonradiative_capture_eV": 0.78, "emission_peak_if_radiative_eV": 1.82, "emission_width_at_300_K_eV": 0.67}}, "structure": {"cell": {"a": 12.82, "b": 4.867, "c": 5.534, "beta": 103.83}, "sites": [["Ta", "8f", 0.1403, 0.2463, 0.2653], ["O", "4e", 0, 0.1032, 0.25], ["O", "8f", 0.1103, 0.4452, 0.975], ["O", "8f", 0.2049, 0.0707, 0.6276]], "relaxed_in": "r²SCAN", "starting_structure": "a calculated one from the Open Quantum Materials Database"}, "ground_state": {"method": "r²SCAN", "program": "our DFT code", "energy_above_hull_meV_per_atom": 0, "magnetic_order": "none"}, "notes_on_the_results": {"notes": ["With r²SCAN, VASP also relaxed the states that are stable or nearly so in a larger supercell, of 168 atoms whose images lie 12.8 Å apart, and corrected them likewise. That changed their energies by +0.27 eV at +4, +0.07 eV at +3, +0.06 eV at +2, 0.00 eV at +1 and +0.01 eV at 0. DD-RSH-CAM wasn't run in that cell, and its energies at those charges are given the same changes. A still larger cell might move a level by up to as much again, either way.", "As the Fermi level rises through the gap, the defect's charge goes from +4 to +3, then +2, then +1, then 0. (+4/+3) lies 2.28 eV above the valence-band top and 3.43 eV below the conduction-band bottom. (+3/+2) lies 2.89 eV above the valence-band top and 2.82 eV below the conduction-band bottom. (+2/+1) lies 4.79 eV above the valence-band top and 0.92 eV below the conduction-band bottom. (+1/0) lies 4.85 eV above the valence-band top and 0.85 eV below the conduction-band bottom. No negative state was found to be stable in the gap.", "Counting from the valence-band top, the study from r²SCAN's energies, in HSE06's gap of 4.7 eV, has (+4/+3) at 1.85 eV; (+3/+2) at 2.15 eV; (+2/+1) at 3.91 eV; (+1/0) at 4.04 eV. That puts (+4/+3) 2.84 eV, (+3/+2) 2.54 eV, (+2/+1) 0.79 eV and (+1/0) 0.65 eV below HSE06's conduction-band bottom. That study's energy at a charge of +1 isn't plain r²SCAN's, whose self-interaction tends to spread a carrier. The trapped electron's energy is taken from its orbital, as calculated in the same structure without that carrier.", "At a charge of +2, it has 6 O at 2.04 to 2.11 Å. At a charge of +1, with one unpaired electron and 78% of the atoms' spin on one Ru, it has 6 O at 2.03 to 2.34 Å. At a charge of +3, with one unpaired electron and 87% of the atoms' spin on one Ru, it has 6 O at 1.97 to 2.07 Å. At a charge of 0, it has 5 O at 2.00 to 2.32 Å. At a charge of +4, with two unpaired electrons and 84% of the atoms' spin on one Ru, it has 6 O at 1.91 to 2.01 Å.", "The defect's own relaxation in DD-RSH-CAM gained 0.18 eV at +4, 0.10 eV at +3, 0.06 eV at +2, 0.08 eV at +1 and 0.09 eV at 0. With self-interaction taken out, the study in r²SCAN traps an electron 0.79 eV from the conduction-band bottom, at a charge of +1. Methods can differ by half an eV or more on such a carrier, even on one structure.", "At a charge of +2 the defect can capture a hole from the valence-band top, which frees 2.89 eV. The atoms then move, by 3.0 amu^½ Å in mass-weighted distance, and give 1.07 eV to phonons, so the emission peaks at 1.82 eV. Of that relaxation, 0.41 eV is the correction for the cell's size, mostly for the ions' polarisation beyond it. The motion and its forces are only those within the cell. By the forces that set off that motion, the phonons' mean energy is 64 meV, and so the Huang–Rhys factor is 17. That makes the band 0.61 eV wide at half its height in the cold, and 0.67 eV at 300 K. The two states' parabolas cross 0.78 eV up, which is the classical barrier to capture without light. Any error in DD-RSH-CAM's gap passes into these energies. Stiff modes rule the phonons' mean energy, so the Huang–Rhys factor is a lower bound. This isn't the light of a transition within Ru's own d or f shells, which wasn't calculated. This hybrid's light wasn't checked against measurement.", "Where Ru has a partly filled d or f shell, its levels are less sure, since its starting structures and spins come from semilocal functionals, and a hybrid too can misplace such a shell. No run was made at a negative charge, since the search stops where PBEsol shows no level of the defect's own for more electrons, so such a state isn't ruled out.", "The charge +1 is stable by only 0.03 eV, which is within this method's error, so it may not be stable at all.", "The functionals r²SCAN, HSE06 and DD-RSH-CAM agree that this defect can turn positive (a donor level), but not on its charges: in r²SCAN and DD-RSH-CAM it is stable at a charge of +4, +3, +2, +1 and 0; in HSE06 at +4, +3, +2 and 0. A level counts here however deep it is, and needn't dope the crystal. Further charges may be stable in each. Of the levels that can be compared, (+3/+2) differs most: r²SCAN, HSE06 and DD-RSH-CAM put it 46%, 45% and 51% of the way up their gaps, and differ by 6% of the gap. These results aren't independent: each hybrid starts from r²SCAN's structures and spins and tries no other charge, and r²SCAN takes HSE06's band edges.", "Across a series of dopants between the atoms in this crystal, r²SCAN, HSE06 and DD-RSH-CAM mostly agree on the trend of the levels that all three give as values. Among 7 dopants, 13 pairs of those levels have the same charges and lie at least 5% of the gap apart in some functional, and all three put 11 of these pairs in the same order. That leaves out any level that one of them doesn't settle, on which they may agree less. On whether a dopant can turn positive, negative, both or neither anywhere in the gap, they agree for 6 of the 6 whose stable charges all three give."]}, "run_times": {"this_property": ["Our DFT code, r²SCAN DFPT permittivity and Born charges with their ground state (14 atoms, 60 k-points, further k-points of its own for the field's response): 9 s on 16 vCPUs (Intel Xeon).", "Our DFT code, RPA@r²SCAN dielectric matrix at one q-point with its ground state (14 atoms, 6 k-points, 699 empty bands, 150 eV screening cutoff): 12 s on 16 vCPUs (AMD EPYC).", "Our DFT code, DD-RSH-CAM single point (14 atoms, 36 k-points): 28 s on 16 vCPUs (AMD EPYC).", "Our DFT code, DD-RSH-CAM's screened stand-in single point with band energies (14 atoms, 36 k-points, bands at 7 k-points): 66 s on 16 vCPUs (AMD EPYC).", "Our DFT code, r²SCAN single point (14 atoms, 60 k-points): 4 s on 4 vCPUs (AMD EPYC).", "Our DFT code, HSE06 single point with band energies (14 atoms, 36 k-points, bands at 7 k-points): 61 s on 16 vCPUs (AMD EPYC).", "Our DFT code, r²SCAN single point with band energies (14 atoms, 120 k-points, bands at 4 k-points): 8 s on 4 vCPUs (AMD EPYC).", "Our DFT code, r²SCAN DFPT Γ-point phonons, permittivity and Born charges with their ground state (14 atoms, 60 k-points, further k-points of its own for the field's response): 23 s on 16 vCPUs (AMD EPYC).", "pydefect, finite-size charge corrections, 45 runs: 2 to 8 s each on 4 vCPUs, summing to 1.9 min.", "Its runs, timed or not, include those on the perfect crystal, and the semilocal search for the defect's structures."]}}